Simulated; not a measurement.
{"formula": "YCrTeO6", "space_group": "P-31c", "property": "vacancy", "of": {"defect": "Te vacancy", "charge": 0}, "method": {"name": "r²SCAN+U (U = 1 eV on Cr) supercell, relaxed in a fixed cell", "program": "dft", "known_error": ""}, "notes": ["It is in an antiferromagnetic supercell of 72 atoms that repeats every 10.2 Å.", "No start put an electron or a hole on a chosen atom, so a lower state in which one is trapped may have been missed.", "In the compound the chemical potential of Te is at most its element's, and wherever it is lower, the vacancy costs less by as much.", "Only the neutral defect was calculated, though in a crystal with a gap a charged one may cost less.", "The values leave out spin–orbit coupling.", "The remaining notes are on the crystal's structure and ground state.", "In our tests on oxides, the gap in r²SCAN with a U missed measured ones by 0.5 eV on average, and was about as often too wide as too narrow.", "r²SCAN+U can choose the wrong magnetic order, or give one to a crystal that really has none."], "caution": "The crystal's structure or ground state is in some doubt; see the notes after the results.", "values": {"formation_energy_with_its_atom_put_in_its_element_eV": 7.12, "the_same_with_no_atom_moved_eV": 12.63, "element_as": "trigonal Te (space group P3_121)", "change_of_net_moment_muB": 2.0}, "structure": {"cell": {"a": 5.121, "c": 9.728}, "sites": [["Y", "2b", 0, 0, 0], ["Cr", "2c", "1/3", "2/3", 0.25], ["Te", "2d", "2/3", "1/3", 0.25], ["O", "12i", 0.009, 0.3655, 0.6403]], "relaxed_in": "r²SCAN+U (U = 1 eV on Cr)", "starting_structure": "a calculated one from the Materials Project"}, "ground_state": {"method": "r²SCAN+U", "program": "dft", "energy_above_hull_meV_per_atom": 0, "magnetic_order": "antiferromagnetic"}, "notes_on_the_results": {"notes": ["Relaxing moves the nearest atoms: 6 O by 0.29 Å outwards.", "The crystal's gap in r²SCAN+U is 3.23 eV, and the vacancy leaves 3.0 empty states in it, about 1.2 eV above the valence band, and 6.0 empty states in it, about 1.9 eV above the valence band, and 3.0 empty states in it, about 2.4 eV above the valence band, and 3.0 empty states in it, about 2.8 eV above the valence band.", "A learned potential (PET-OMat) gave DFT its first guess, and found no other low minimum by pushing the atoms around this vacancy. Seven further starting structures for DFT had a new bond or two between the vacancy's anions, or one anion moved into the empty site. Those gave no clearly lower form. Also relaxed: the same site from the undistorted crystal, 0.23 eV higher (its largest move is O's 0.34 Å and its highest filled level lies about 0.3 eV above the valence band); the same site from a starting structure with bonded anions, 1.76 eV higher (its largest move is O's 0.70 Å, its shortest new contact is O–O at 1.47 Å and its highest filled level lies about 0.6 eV above the valence band); the same site from a starting structure with bonded anions, 1.99 eV higher (its largest move is O's 1.12 Å, its shortest new contact is O–O at 1.45 Å and its highest filled level lies about 0.9 eV above the valence band); the same site from a starting structure with bonded anions, 2.15 eV higher; the same site from a starting structure with bonded anions, 4.40 eV higher; the same site from a starting structure with bonded anions, 4.48 eV higher; the same site from a starting structure with bonded anions, 4.56 eV higher.", "The remaining notes are on the crystal's structure and ground state.", "Learned potentials relaxed some other structures of this formula and put them higher, and DFT didn't calculate them, so one may still be lower."]}, "run_times": {"this_property": ["The learned potential PET-OMat, relaxations of a supercell with a vacancy (71 atoms, 1 defect position): 76 s on 16 vCPUs (AMD EPYC).", "r²SCAN+U relaxation in a fixed cell, 10 runs (9 k-points, spin-polarised): from 59 s (71 atoms, 6 steps) to 4.5 min (71 atoms, 20 steps) on 16 vCPUs (AMD EPYC), summing to 27 min.", "r²SCAN+U single point, 11 runs (spin-polarised): from 16 s (36 atoms, 18 k-points) to 1.7 min (71 atoms, 3×3×3 k-mesh) on 16 vCPUs (AMD EPYC), summing to 12 min.", "Together these used 11 vCPU-hours.", "Its runs, timed or not, include those on the perfect crystal, but not any shared ones behind its element's energy."]}}